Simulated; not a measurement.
{"formula": "ZrIrSn", "space_group": "P-62c", "property": "relaxed structure and ground state", "method": {"name": "rVV10", "program": "VASP 6.6.1", "in_general": "The crystal is relaxed with density functional theory in VASP, a plane-wave PAW code, using rVV10, a nonlocal van der Waals functional, with spin. DFT starts from a learned potential's guess (PET-MAD or PET-OMat) where that lies near the starting structure, and from the starting structure too where the guess goes far. A few collinear magnetic orders are tried wherever a moment survives, and the relaxation keeps the starting symmetry unless such an order lowers it. All this is at 0 K, for perfectly ordered crystals, without zero-point energy, spin–orbit coupling or a Hubbard U. VASP gives the energies, forces and stresses, and our own optimiser moves the atoms and the cell, with the stress corrected for the finite cutoff."}, "values": {"volume_Å3_per_atom": 19.93, "density_g_per_cm3": 11.17, "formation_energy_eV_per_atom": -0.683, "band_gap_eV": 0.0, "magnetic_order": "none"}, "structure": {"cell": {"a": 7.462, "c": 7.44}, "sites": [["Zr", "6h", 0.0206, 0.4049, 0.25], ["Ir", "2b", 0, 0, 0.25], ["Ir", "4f", "1/3", "2/3", 0.5385], ["Sn", "6g", 0.7286, 0, 0]], "relaxed_in": "rVV10", "starting_structure": "a calculated one from the Materials Project", "before_relaxation": {"space_group": "P-62c", "cell": {"a": 7.352, "c": 7.406}, "sites": [["Zr", "6h", 0.0189, 0.4045, 0.25], ["Ir", "2b", 0, 0, 0.25], ["Ir", "4f", "1/3", "2/3", 0.5385], ["Sn", "6g", 0.7296, 0, 0]]}}, "notes_on_the_results": {"notes": ["Relaxed ZrIrSn: space group P-62c, 18 atoms in the primitive cell, 19.93 Å³ per atom, 11.17 g/cm³", "Neighbours: Zr has 5 Ir (2 at 2.89, 1 at 2.95 and 2 at 3.05 Å), 6 Sn (2 at 3.11, 2 at 3.13 and 2 at 3.28 Å) and 4 Zr (2 at 3.73 and 2 at 3.76 Å). Ir1 has 6 Sn at 2.75 Å and 3 Zr at 2.95 Å. Ir2 has 3 Sn at 2.76 Å, 6 Zr (3 at 2.89 and 3 at 3.05 Å) and 1 Ir at 3.15 Å. Sn has 4 Ir (2 at 2.75 and 2 at 2.76 Å) and 6 Zr (2 at 3.11, 2 at 3.13 and 2 at 3.28 Å). The shortest Sn–Sn distance is 3.51 Å.", "Formation energy: −0.683 eV per atom, from hcp Zr (space group P6_3/mmc), fcc Ir (space group Fm-3m) and grey Sn (space group Fd-3m).", "Magnetism: no moments. No lower state came from starting with parallel spins.", "Band gap (rVV10): none, so it is a metal. The density of states at the Fermi level, averaged over about 0.1 eV, is 0.48 per eV per atom."]}, "run_times": {"this_calculation": ["The learned potential PET-MAD, first guess at the structure, which DFT may not use (18 atoms): 11 s on 4 vCPUs (AMD EPYC).", "VASP, rVV10 single point, 4 runs (18 atoms): from 2.0 min (3×3×3 k-mesh, spin-polarised, light settings) to 3.4 min (162 k-points) on 32 vCPUs (AMD EPYC), summing to 10 min.", "The learned potential PET-OMat, finite-difference Hessian to precondition DFT's relaxation (18 atoms): 15 s on 4 vCPUs (AMD EPYC).", "VASP, rVV10 relaxation (18 atoms, 4×4×4 k-mesh, 3 steps): 4.3 min on 32 vCPUs (AMD EPYC).", "VASP, rVV10 single point with band energies (18 atoms, 162 k-points, bands at 56 k-points): 8.1 min on 32 vCPUs (Intel Xeon).", "Together these used 12 vCPU-hours."]}}